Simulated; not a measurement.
{"formula": "Mg2Zr3PdPt2Al", "space_group": "Amm2", "property": "plasma frequency and Fermi velocity", "method": {"name": "r²SCAN", "program": "The DFT code and BoltzTraP2 26.3.1", "known_error": "In our tests on 28 metals, its plasma frequencies missed the measured ones by 13% in the median and were mostly too high, most of all in the magnets Fe and FeSn, at 1.7 and 2.6 times the measured."}, "notes": ["BoltzTraP2 interpolated the bands from 210 irreducible k-points. The sums over the Fermi surface are at 300 K, without spin–orbit coupling. The plasma frequency is Drude's, unscreened. All electrons are taken to have one mean free path λ, which isn't calculated. Correlations that make electrons heavier are left out."], "structure": {"cell": {"a": 3.624, "b": 12.619, "c": 7.294}, "sites": [["Mg", "4d", 0, 0.1246, 0], ["Zr", "2b", 0.5, 0, 0.2949], ["Zr", "4e", 0.5, 0.2047, 0.6665], ["Pd", "2b", 0.5, 0, 0.8519], ["Pt", "4d", 0, 0.1649, 0.3764], ["Al", "2a", 0, 0, 0.6161]], "relaxed_in": "r²SCAN", "starting_structure": "a calculated one from the Open Quantum Materials Database"}, "values": {"plasma_frequency_eV": 3.43, "rms_fermi_velocity_1e5_m_per_s": 3.94, "resistivity_times_mean_free_path_1e-16_ohm_m2": 17.3, "lowest_plasma_frequency_eV": 2.39, "highest_plasma_frequency_eV": 4.87, "resistivity_times_mean_free_path_along_best_axis_1e-16_ohm_m2": 9.28, "resistivity_times_mean_free_path_along_worst_axis_1e-16_ohm_m2": 32.2}, "ground_state": {"method": "r²SCAN", "program": "dft", "energy_above_hull_meV_per_atom": 19, "magnetic_order": "none"}, "notes_on_the_results": {"notes": ["The plasma frequency is 4.87 eV along a, 2.42 along b and 2.39 along c, with a root mean square of 3.43. On their own k-mesh, these sums have 0.54 states per eV and atom at the Fermi level.", "The resistivity times λ is 9.28 × 10⁻¹⁶ Ω m² along a, 28.7 along c and 32.2 along b, with a harmonic mean of 17.3."]}, "run_times": {"this_property": ["r²SCAN single point with band energies (9 atoms, 256 k-points, bands at 92 k-points): 29 s on 4 vCPUs (AMD EPYC).", "r²SCAN single point with band energies, 2 runs (9 atoms, 256 k-points): 29 s (bands at 320 k-points) and 43 s (bands at 210 k-points) on 16 vCPUs (AMD EPYC).", "BoltzTraP2, band interpolation and Boltzmann transport, 2 runs (9 atoms, 6 bands): 4 s (92 irreducible k-points) and 4 s (210 irreducible k-points) on 4 vCPUs (AMD EPYC).", "Together these used 22 vCPU-minutes."]}}